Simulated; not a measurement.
{"formula": "BaHgPaCl6", "space_group": "P-31c", "property": "magnetic ground state among collinear orders", "method": {"name": "r²SCAN+rVV10", "program": "dft", "known_error": "On compounds of Ce, Yb and the actinides in our tests, it told rightly whether a magnet has a net moment or is an antiferromagnet in 29 of 41, and gave moments to 30 of 43 that have no magnetic order. Its competing phases and elements may have used any of our builds. Put on one zero, their energies agreed within 0.13 meV per atom in nine of ten, but about one magnetic run in fifty ended in another state."}, "notes": ["The moments are spins alone, and a site's is that within a sphere whose radius is about 0.4 of its atom's shortest bond.", "The values with spin–orbit coupling rest on a further run, with no atom moved and the spins started along c. All the others leave it out.", "Few compounds of Pa have been made, so a missing competing phase is likelier than usual.", "A partly filled 5f shell has several states in r²SCAN, and a calculation can end in one that is up to 0.1 eV per atom above the lowest, with another gap and another ranking of the magnetic orders.", "The moments on protactinium are the spins alone, without the orbital moment, which opposes the spin and is usually as large or larger. The real moments on protactinium, and their order, may be quite different, or they may vanish.", "This is the lowest state found from 11 collinear starts.", "r²SCAN puts the filled 5f levels of protactinium too high and the empty ones too low, so the real gap may be much wider than r²SCAN's, as it was by 1.5 to 2 eV in our tests of three dioxides.", "With spin–orbit coupling a gap in r²SCAN+rVV10 is usually too narrow, so it needn't be nearer the real one than the gap without."], "caution": "Some of these results are doubtful; see the notes after them.", "structure": {"cell": {"a": 7.845, "c": 12.577}, "sites": [["Ba", "2c", "1/3", "2/3", 0.25], ["Hg", "2b", 0, 0, 0], ["Pa", "2d", "2/3", "1/3", 0.25], ["Cl", "12i", 0.0407, 0.4084, 0.6288]], "relaxed_in": "r²SCAN+rVV10", "starting_structure": "a calculated one from the Alexandria database"}, "values": {"magnetic_order": "ferromagnetic", "kind_of_order_is_decided_in_this_method": false, "net_moment_μB_per_formula_unit": 1.0, "magnetisation_T": 0.035, "site_moments_μB": {"Pa": 0.93}, "with_spin_orbit": {"sizes_of_spin_moments_μB": {"Pa": 0.86}, "net_spin_moment_μB_per_formula_unit": 0.93}, "without_it_on_the_same_k_points": {"sizes_of_spin_moments_μB": {"Pa": 0.93}, "net_spin_moment_μB_per_formula_unit": 1.0}}, "ground_state": {"method": "r²SCAN+rVV10", "program": "dft", "energy_above_hull_meV_per_atom": 146}, "notes_on_the_results": {"notes": ["The crystal's relaxation moved far from the starting structure.", "The crystal's strongest bonds, judged by their lengths, formed layers before its relaxation, and now form a three-dimensional network.", "The magnetic order is undecided, since the lowest states are too close to rank with confidence. One of them has opposed spins and no net moment, and the values are for another. The spins lie 7.7 Å or more apart and hardly couple, so they would be paramagnetic at all but the lowest temperatures."]}}